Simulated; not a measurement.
{"formula": "Cs3TlU2Se6", "space_group": "C2/m", "property": "Bader charges", "method": {"name": "r²SCAN+rVV10, with Bader's analysis of the density", "program": "our DFT code", "known_error": "In our tests on over 100 crystals, our DFT code's and VASP's mean charges of an element differed by 0.01 e in the median, and by about 0.3 e at most, in perchlorates, where our DFT code's match a calculation with all the electrons."}, "notes": ["Sites are numbered by element in the order of the structure's list, and are given only where an element's atoms differ by 0.05 e or more.", "A Bader charge is not an oxidation state: in a salt it's usually smaller, and in an alloy it also counts how the atoms share the space.", "Our own script averages the atoms' charges, and gives any maximum of the density on a bond between two like atoms of a non-metal or metalloid to those atoms.", "The values leave out spin–orbit coupling.", "The remaining notes are on the crystal's structure and ground state.", "A partly filled 5f shell has several states in r²SCAN, and a calculation can end in one that is up to 0.1 eV per atom above the lowest, with another gap and another ranking of the magnetic orders.", "The ground state's moments on uranium are the spins alone, without the orbital moments that spin–orbit coupling brings. The real moments on uranium, and their order, may be quite different, or they may vanish.", "r²SCAN puts the filled 5f levels of uranium too high and the empty ones too low, so the real gap may be much wider than r²SCAN's.", "With spin–orbit coupling a gap in r²SCAN+rVV10 is usually too narrow, so it needn't be nearer the real one than the gap without.", "r²SCAN+rVV10 can choose the wrong magnetic order, or give one to a crystal that really has none."], "caution": "The crystal's structure or ground state is in some doubt; see the notes after the results.", "structure": {"cell": {"a": 20.536, "b": 4.353, "c": 9.756, "beta": 107.51}, "sites": [["Cs", "2a", 0, 0, 0], ["Cs", "4i", 0.3503, 0, 0.6637], ["Tl", "2c", 0, 0, 0.5], ["U", "4i", 0.3287, 0, 0.1658], ["Se", "4i", 0.1731, 0, 0.6442], ["Se", "4i", 0.1814, 0, 0.0476], ["Se", "4i", 0.4656, 0, 0.2455]], "relaxed_in": "r²SCAN+rVV10", "starting_structure": "a calculated one from the Alexandria database"}, "values": {"mean_charges_e": {"Cs": 0.78, "Tl": 0.51, "U": 1.98, "Se": -1.13}, "charges_of_unlike_sites_e": {"Se1": -1.17, "Se2": -1.17, "Se3": -1.06}, "mean_basin_volumes_Å3": {"Cs": 38.8, "Tl": 32.2, "U": 21.6, "Se": 37.3}}, "ground_state": {"method": "r²SCAN+rVV10", "program": "our DFT code", "energy_above_hull_meV_per_atom": 0, "magnetic_order": "antiferromagnetic"}, "notes_on_the_results": {"notes": ["The remaining notes are on the crystal's structure and ground state.", "The ground state's band edges weren't searched for again with spin–orbit coupling, so its gap with that may be too wide."]}, "run_times": {"this_property": ["Our DFT code, r²SCAN+rVV10 single point with Bader charges (24 atoms, 56 k-points, spin-polarised): 9.3 min on 16 vCPUs (AMD EPYC)."]}}